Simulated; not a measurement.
{"material": "amorphous Si₂₈Sb₁₄Ge₁₂Se₄₆", "family": "infrared chalcogenide glasses", "design": {"base": "Se", "second": "Sb", "second_percent": 14, "third": "Ge", "third_percent": 12, "fourth": "Si", "fourth_percent": 28}, "nominal_atomic_percent": {"Ge": 12.0, "Sb": 14.0, "Se": 46.0, "Si": 28.0}, "method": "One cell of this glass, which learned potentials quenched from the melt and DFT then relaxed. One cell's values scatter about the glass's. The melts were cooled under a load, which was chosen to bring six trial glasses near their measured densities. So fast a quench leaves more disorder than a real glass has, and the composition may really crystallise or unmix. VASP then calculated the cells in r²SCAN+rVV10 at one k-point, without spin. A cell counts as relaxed if no force is over 0.15 eV/Å. A learned potential proposes how the ions follow a strain or a field, and directions in which it slides are pinned. That can leave one cell's modulus a fifth too high. The moduli are Voigt's averages, an upper bound. Neighbours are counted within 0.4 Å of the sum of their covalent radii but not across four-membered rings, and their means are over the atoms. The mean bond length averages each kind of bond's median. The formation energy is from the elements' crystals and molecules, whose runs had their own cutoff and k-meshes, with no correction. The electrons' responses are plain r²SCAN's. The spectrum is of independent electrons on a finer mesh, with the empty bands raised by HSE06's shift. Tauc's line is fitted where α is 100,000 to 400,000 per cm. The index is at 1550 nm, from that spectrum alone. The index leaves out the defects' absorption, below the Tauc gap or under 0.25 eV in r²SCAN. A nearly gapless cell's index can be a fifth from the others'.", "check_against_measurements": {"summary": "Against measurements on chalcogenide films and glasses, this method's mean error, and its root-mean-square error in a change, were: density 3% low and 4% (32 cases, and 1 with no value); Young's modulus 14% low and 20% (32 cases); index 7% high and 11% (18 cases); dielectric constant κ 4% high and 24% (8 cases, and 2 with no value); Tauc gap 22% low and 29% (27 cases). Over amorphous materials of all sorts, they were 1% high and 2% for 50 bond lengths, and 1% high and 13% for 53 coordination numbers. Between like materials the Tauc gap did no better than predicting no change. There were too few cases to judge dielectric constant κ. No formation energy or thermal conductivity was compared.", "properties": {"density": {"bar": "met", "least_change_taken_as_resolved": "10%"}, "Young's modulus": {"bar": "missed, with an error in a change of 20%, against a bar of 13% and 44% for predicting no change", "least_change_taken_as_resolved": "22%"}, "refractive index": {"bar": "missed, with an error in a change of 11%, against a bar of 3.5% and 22% for predicting no change", "least_change_taken_as_resolved": "13%"}, "mean bond length": {"bar": "missed, with an error in a change of 2.7% among films, against a bar of 2% and 22% for predicting no change", "least_change_taken_as_resolved": "4%"}, "mean coordination number": {"bar": "missed, with an error in a change of 13% (15% among films), against a bar of 10% and 69% for predicting no change", "least_change_taken_as_resolved": "17%"}}, "failed": {"Tauc gap, between like materials": "an error in a change of 29%, against a bar of 9% and 24% for predicting no change"}}, "atoms_in_the_cell": {"Ge": 12, "Sb": 14, "Se": 46, "Si": 28}, "density_g_per_cm3": 4.151, "youngs_modulus_gpa": 32.299, "mean_coordination": 2.98, "mean_bond_length_angstrom": 2.442, "formation_energy_ev_per_atom": -0.176, "bulk_modulus_gpa": 21.85, "shear_modulus_gpa": 12.882, "failures": [], "structure_from_the_learned_potential": {"cubic_cell_side_angstrom": 14.088, "positions_angstrom": {"Ge": [[12.3, 13.683, 3.795], [3.958, 5.642, 12.137], [9.975, 13.864, 4.633], [5.31, 0.079, 2.157], [2.874, 3.024, 0.74], [2.762, 7.502, 13.151], [2.623, 3.742, 3.064], [1.535, 10.814, 5.153], [4.61, 2.647, 9.472], [0.978, 4.359, 13.998], [3.921, 13.602, 0.264], [13.252, 11.294, 4.107]], "Sb": [[4.265, 1.707, 3.999], [4.889, 3.356, 13.184], [1.67, 13.986, 3.631], [3.44, 1.444, 11.49], [4.69, 1.333, 7.16], [5.495, 13.696, 12.215], [1.41, 8.871, 11.244], [1.194, 4.721, 6.484], [7.775, 13.974, 1.323], [5.511, 12.751, 8.191], [3.91, 10.029, 10.36], [2.503, 6.518, 3.165], [13.458, 13.229, 6.992], [7.394, 1.608, 13.163]], "Se": [[4.853, 7.131, 2.177], [7.591, 6.81, 0.081], [6.374, 4.28, 9.983], [11.58, 3.404, 9.199], [7.175, 12.776, 6.201], [5.485, 10.184, 0.055], [2.305, 9.97, 1.652], [13.475, 1.771, 6.615], [10.121, 4.336, 13.339], [10.313, 6.389, 2.644], [13.244, 3.528, 1.191], [6.906, 9.277, 8.409], [11.288, 8.033, 13.965], [2.438, 3.583, 8.991], [13.725, 5.394, 4.361], [6.928, 5.928, 6.804], [11.994, 9.348, 5.008], [0.67, 10.193, 7.463], [11.457, 6.512, 10.665], [10.893, 1.053, 12.328], [7.056, 4.626, 3.408], [0.199, 4.541, 11.778], [0.001, 12.07, 12.987], [10.043, 7.271, 7.675], [9.378, 11.792, 3.571], [2.372, 12.977, 9.858], [8.685, 8.993, 11.314], [10.272, 11.236, 7.313], [8.145, 8.957, 4.914], [1.911, 0.819, 0.406], [13.838, 1.141, 10.311], [8.256, 1.873, 9.61], [4.926, 12.068, 3.301], [6.994, 2.415, 6.586], [10.373, 11.601, 13.639], [12.298, 0.025, 1.442], [10.125, 4.037, 5.678], [13.977, 6.377, 8.007], [10.133, 2.772, 2.42], [12.226, 9.771, 10.434], [1.828, 13.147, 6.103], [4.314, 11.07, 6.566], [1.116, 6.672, 0.662], [9.041, 12.556, 10.391], [12.948, 10.372, 1.892], [3.404, 6.155, 6.065]], "Si": [[3.963, 8.656, 0.762], [9.039, 5.224, 7.352], [2.896, 9.938, 7.954], [9.337, 3.921, 9.394], [4.007, 11.446, 1.316], [1.653, 6.98, 9.388], [12.44, 12.053, 0.508], [9.325, 4.545, 3.569], [3.337, 7.643, 7.876], [10.788, 12.896, 11.823], [0.169, 13.118, 9.532], [13.788, 1.42, 4.382], [6.798, 2.528, 4.316], [7.87, 6.92, 11.893], [9.299, 13.265, 6.891], [8.612, 1.307, 3.326], [0.172, 3.458, 3.26], [5.804, 6.37, 10.805], [12.822, 11.939, 11.083], [10.856, 8.432, 11.733], [9.59, 5.35, 11.326], [11.583, 1.333, 10.128], [9.973, 10.325, 5.217], [5.202, 7.982, 9.229], [9.74, 0.205, 9.037], [8.002, 7.923, 6.926], [9.808, 6.332, 0.393], [2.137, 5.104, 10.662]]}}, "structure_relaxed_by_dft": {"cubic_cell_side_angstrom": 14.092, "positions_angstrom": {"Ge": [[12.25, 13.679, 3.824], [4.044, 5.653, 12.189], [9.921, 13.869, 4.632], [5.404, 14.057, 2.155], [2.881, 3.038, 0.901], [2.797, 7.467, 13.218], [2.631, 3.746, 3.258], [1.48, 10.671, 5.127], [4.754, 2.597, 9.435], [1.013, 4.341, 14.069], [3.945, 13.572, 0.262], [13.192, 11.274, 4.081]], "Sb": [[4.326, 1.561, 3.972], [4.781, 3.279, 13.205], [1.714, 13.975, 3.443], [3.374, 1.452, 11.428], [4.37, 1.384, 6.993], [5.461, 13.719, 12.172], [1.473, 8.859, 11.316], [1.202, 4.743, 6.531], [7.864, 14.067, 1.254], [5.352, 12.879, 7.993], [3.939, 10.057, 10.396], [2.4, 6.547, 3.221], [13.535, 13.153, 7.015], [7.284, 1.748, 13.155]], "Se": [[4.799, 7.079, 2.25], [7.641, 6.834, 0.123], [6.486, 4.313, 10.119], [11.577, 3.424, 9.155], [7.106, 12.933, 6.091], [5.513, 10.126, 0.079], [2.278, 9.957, 1.629], [13.693, 1.705, 6.613], [10.166, 4.346, 13.353], [10.405, 6.403, 2.658], [13.277, 3.477, 1.217], [6.907, 9.331, 8.429], [11.337, 8.037, 13.968], [2.594, 3.667, 8.959], [13.703, 5.386, 4.393], [6.917, 5.95, 6.835], [11.915, 9.357, 4.995], [0.636, 10.192, 7.513], [11.477, 6.508, 10.663], [10.911, 1.049, 12.294], [7.124, 4.714, 3.348], [0.309, 4.402, 11.821], [14.083, 12.13, 12.982], [10.038, 7.344, 7.644], [9.334, 11.803, 3.507], [2.388, 12.97, 9.853], [8.725, 9.029, 11.348], [10.121, 11.192, 7.299], [8.05, 8.959, 4.888], [1.911, 0.826, 0.46], [13.847, 1.188, 10.22], [8.275, 1.895, 9.564], [4.953, 11.969, 3.291], [6.739, 2.502, 6.525], [10.375, 11.582, 13.58], [12.236, 0.018, 1.455], [10.109, 4.043, 5.75], [14.036, 6.408, 8.083], [10.211, 2.762, 2.526], [12.279, 9.767, 10.422], [1.849, 13.04, 5.931], [4.31, 10.94, 6.545], [1.059, 6.662, 0.666], [9.023, 12.581, 10.356], [12.889, 10.358, 1.863], [3.435, 6.201, 6.104]], "Si": [[3.972, 8.623, 0.819], [9.036, 5.29, 7.39], [2.873, 9.919, 7.998], [9.328, 3.969, 9.408], [4.006, 11.407, 1.306], [1.716, 6.963, 9.477], [12.411, 12.059, 0.49], [9.382, 4.577, 3.616], [3.368, 7.622, 7.938], [10.784, 12.906, 11.784], [0.179, 13.138, 9.543], [13.817, 1.356, 4.36], [6.756, 2.638, 4.249], [7.924, 6.962, 11.939], [9.229, 13.245, 6.871], [8.579, 1.36, 3.349], [0.177, 3.431, 3.307], [5.889, 6.4, 10.849], [12.823, 11.946, 11.073], [10.895, 8.435, 11.734], [9.608, 5.366, 11.351], [11.584, 1.357, 10.076], [9.881, 10.328, 5.164], [5.237, 8.009, 9.288], [9.745, 0.214, 8.983], [7.97, 7.969, 6.929], [9.864, 6.334, 0.418], [2.228, 5.066, 10.71]]}}, "run_times": ["melt and quench on a learned NEP in LAMMPS, and an anneal on PET-MAD-S 1.6, 6 runs (100 atoms): 1,053 to 1,979 s each on 4 vCPUs (AMD EPYC).", "r²SCAN+rVV10 relaxation in VASP, 6 runs (100 atoms): 383 to 1,017 s each on 16 vCPUs (AMD EPYC, Intel Xeon).", "r²SCAN response to a field in VASP, 4 runs (100 atoms): 1,202 to 2,146 s each on 16 vCPUs (AMD EPYC, Intel Xeon).", "r²SCAN+rVV10 force constants in VASP, 4 runs (100 atoms): 483 to 717 s each on 16 vCPUs (AMD EPYC, Intel Xeon).", "r²SCAN+rVV10 elastic constants in VASP, 6 runs (100 atoms): 581 to 795 s each on 16 vCPUs (AMD EPYC, Intel Xeon).", "HSE06 levels in VASP, 4 runs (100 atoms): 125 to 184 s each on 16 vCPUs (AMD EPYC, Intel Xeon).", "r²SCAN optical spectrum in VASP, 4 runs (100 atoms): 342 to 605 s each on 16 vCPUs (AMD EPYC, Intel Xeon)."]}